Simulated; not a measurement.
{"formula": "HgAtF", "space_group": "P-1", "property": "relaxed structure and formation energy", "method": {"name": "r²SCAN+rVV10", "program": "our DFT code", "known_error": "On layered crystals in our tests, it missed measured formation enthalpies by 0.08 eV per atom and volumes by 1.9% on average; but in 131 F-rich crystals, r²SCAN+rVV10, mostly without a U, made every volume smaller than the measured one, by 6% on average."}, "notes": ["The values with spin–orbit coupling rest on a further run, with no atom moved. All the others leave it out. In our tests on six compounds, our DFT code and VASP differed by 0.01 eV per atom on average in the coupling's effect on the formation energy.", "The hull is built from a list of measured and predicted phases of these elements, in the same method. Most of those were relaxed by a learned potential and then loosely by DFT, which in a few left the potential's cell as it was.", "Nearly all the compounds of At from which the hull is built are copies of like elements' compounds, so a missing competing phase is likelier than usual.", "Spin–orbit coupling, left out unless a result names it, is strong in At. In our r²SCAN tests it raised four astatides' formation energies by 0.2 eV per At atom, lowered KAtF₄'s by as much, and narrowed the astatides' gaps by up to 0.9 eV.", "Astatine has no stable isotope, so this crystal is radioactive.", "Its two gaps alone don't show whether spin–orbit coupling has inverted the bands.", "With spin–orbit coupling a gap in r²SCAN+rVV10 is usually too narrow, unless the bands are inverted, so it needn't be nearer the real one than the gap without."], "caution": "Some of these results are doubtful; see the notes after them.", "values": {"formation_energy_eV_per_atom": -0.911, "energy_above_hull_meV_per_atom": 21, "band_gap_eV": 0.73, "gap_is_direct": false, "least_direct_gap_eV": 0.81, "density_g_per_cm3": 8.16, "volume_Å3_per_atom": 29.12, "magnetic_order": "none", "formation_energy_with_spin_orbit_eV_per_atom": -0.883, "band_gap_with_spin_orbit_eV": 0.22, "least_direct_gap_with_spin_orbit_eV": 0.33, "dimensions_of_bonding": 2, "is_polar": false, "nearest_neighbours_Å": {"Hg–F": 2.24, "Hg–At": 2.74}, "neighbours": {"Hg": "3 F (1 at 2.24 and 2 at 2.42 Å) and 2 At at 2.74 and 3.05 Å", "At": "2 Hg at 2.74 and 3.05 Å (98° apart)", "F": "3 Hg (1 at 2.24 and 2 at 2.42 Å)"}, "shortest_distances_of_other_pairs_Å": {"Hg–Hg": 3.73}, "lowest_mixture_of_other_formulas": [{"formula": "HgAt2", "space_group": "P4_2/nmc", "share_of_atoms": 0.5, "formation_energy_eV_per_atom": -0.202, "structure_is_by_analogy": true}, {"formula": "HgF2", "space_group": "Pnma", "share_of_atoms": 0.5, "formation_energy_eV_per_atom": -1.662, "structure_is_from": "the Materials Project"}], "energy_above_that_mixture_meV_per_atom": 21}, "structure": {"cell": {"a": 4.374, "b": 4.321, "c": 9.349, "alpha": 89.63, "beta": 81.46, "gamma": 89.75}, "sites": [["Hg", "2i", 0.2168, 0.2513, 0.357], ["At", "2i", 0.2652, 0.7525, 0.8477], ["F", "2i", 0.2033, 0.749, 0.4742]], "relaxed_in": "r²SCAN+rVV10", "before_relaxation": {"source": "a guess, made by putting other elements into another crystal's structure, with its cell estimated from like compounds, by learned potentials and a fit to DFT's volumes", "space_group": "P-1", "cell": {"a": 4.407, "b": 4.614, "c": 9.584, "alpha": 89.53, "beta": 80.33, "gamma": 89.78}, "sites": [["Hg", "2i", 0.2181, 0.2505, 0.3642], ["At", "2i", 0.2777, 0.7559, 0.8434], ["F", "2i", 0.1786, 0.7491, 0.4706]]}}, "notes_on_the_results": {"notes": ["DFT reaches this structure both by itself and after a learned potential has taken the relaxation's first steps. No distortion of lower symmetry was looked for, except any that an order of spins or orbitals brings, so the crystal may be unstable against one.", "The crystal's structure is within 0.1 Å of space group P2_1/m.", "Through its 3 F, Hg shares edges with 2 Hg, and corners with 2 Hg (Hg–F–Hg 127°). That count leaves out At.", "The strongest bonds, judged by their lengths, form layers, and the shortest contact between those is At–At at 4.02 Å.", "The formation energy is relative to solid Hg, solid At₂ (a calculated form, as the solid has never been made) and F₂ molecules.", "The HgF₂ in the mixture lies 8 meV per atom below a measured form, which is in space group Fm-3m (COD 1010580).", "No other structure of this formula was found to lie lower.", "No moments survive from a start with parallel spins.", "The band gap is indirect, from a point near k = (0.23, 0, −0.32) to Γ. The least direct gap lies at Γ. Here k is in the reciprocal axes of the conventional cell.", "At its size, the gap in r²SCAN+rVV10 is typically 20 to 40% too narrow, by our tests, and can be under half the real one."]}, "run_times": {"relaxation_and_ground_state": ["The learned potential PET-MAD, first guess at the structure, which DFT may not use (6 atoms): 11 s on 4 vCPUs (AMD EPYC).", "Our DFT code, r²SCAN+rVV10 single point, 3 runs (6 atoms): from 22 s (72 k-points) to 47 s (50 k-points, spin-polarised) on 4 vCPUs (Intel Xeon), summing to 1.9 min.", "Our DFT code, r²SCAN+rVV10 single point, 2 runs (6 atoms, 256 k-points): 12 to 13 s each on 16 vCPUs (Intel Xeon).", "Our DFT code, r²SCAN+rVV10 relaxation, unconverged (6 atoms, 48 k-points, 30 steps): 90 s on 16 vCPUs (Intel Xeon).", "Our DFT code, r²SCAN+rVV10 relaxation, 4 runs (6 atoms): from 15 s (120 k-points, 2 steps) to 2.1 min (240 k-points, 18 steps) on 16 vCPUs (Intel Xeon), summing to 4.4 min.", "Our DFT code, r²SCAN+rVV10 relaxation (6 atoms, 36 k-points, 8 steps): 93 s on 4 vCPUs (Intel Xeon).", "Our DFT code, r²SCAN+rVV10 single point with band energies (6 atoms, 140 k-points, bands at 359 k-points): 30 s on 16 vCPUs (Intel Xeon).", "Our DFT code, r²SCAN+rVV10 single point with band energies (6 atoms, 140 k-points, bands at 30 k-points): 35 s on 4 vCPUs (Intel Xeon).", "Our DFT code, r²SCAN+rVV10+SOC single point with band energies, 2 runs (6 atoms, 72 k-points): 39 s (bands at 15 k-points) and 3.0 min (with a search for the band edges over many further k-points) on 16 vCPUs (Intel Xeon).", "Together these used 3.1 vCPU-hours."]}}